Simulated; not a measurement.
{"formula": "La3Ni2Sn4", "space_group": "C2/m", "property": "relaxed structure and formation energy", "method": {"name": "r²SCAN", "program": "dft", "known_error": "On alloys and other crystals with few anions or none in our tests, it missed measured formation enthalpies by 0.05 eV per atom and volumes by 1.5% on average. Its competing phases and elements may have used any of our builds. Put on one zero, their energies agreed within 0.13 meV per atom in nine of ten, but about one magnetic run in fifty ended in another state."}, "notes": ["A learned potential took the relaxation's first steps, and DFT finished it. No distortion of lower symmetry was looked for, except any that an order of spins or orbitals brings, so the crystal may be unstable against one.", "The values with spin–orbit coupling rest on a further run, with no atom moved. All the others leave it out.", "The hull is built from a list of measured and predicted phases of these elements, in the same method. Most of those were relaxed by a learned potential and then loosely by DFT, which in a few left the potential's cell as it was.", "In our tests the cohesive energies of 22 transition metals missed by 0.4 eV per atom on average, and a compound carries its elements' errors in proportion.", "The states at the Fermi level are averaged over about 0.1 eV.", "A label such as La1 counts that element's sites, in the structure's order.", "The formation energy is relative to double hcp La, ferromagnetic fcc Ni and grey Sn.", "r²SCAN puts grey tin, the reference for Sn, about 0.1 eV per atom too far below white tin, the metal (against the real difference in Mehl et al., arXiv:2010.07168). So a metal's formation energy can be about 0.1 eV too high for each Sn atom, as our fit to measured intermetallics also finds, with a wide scatter. That changes its energy above the hull only where elemental Sn is a competing phase."], "structure": {"cell": {"a": 11.848, "b": 4.575, "c": 8.898, "beta": 100.49}, "sites": [["La", "2a", 0, 0, 0], ["La", "4i", 0.3478, 0, 0.342], ["Ni", "4i", 0.4056, 0, 0.7215], ["Sn", "4i", 0.0688, 0, 0.3789], ["Sn", "4i", 0.2789, 0, 0.9151]], "relaxed_in": "r²SCAN", "before_relaxation": {"source": "a calculated one from the Alexandria database", "space_group": "C2/m", "cell": {"a": 11.809, "b": 4.626, "c": 8.902, "beta": 101.53}, "sites": [["La", "2a", 0, 0, 0], ["La", "4i", 0.3474, 0, 0.3419], ["Ni", "4i", 0.4079, 0, 0.722], ["Sn", "4i", 0.0696, 0, 0.3805], ["Sn", "4i", 0.2783, 0, 0.9152]]}}, "values": {"formation_energy_eV_per_atom": -0.707, "energy_above_hull_meV_per_atom": 32, "cohesive_energy_eV_per_atom": 4.5, "band_gap_eV": 0.0, "states_at_fermi_level_per_eV_per_atom": 0.55, "unenhanced_sommerfeld_coefficient_mJ_per_K2_per_mol_of_atoms": 1.3, "density_g_per_cm3": 7.07, "volume_Å3_per_atom": 26.35, "magnetic_order": "none", "formation_energy_with_spin_orbit_eV_per_atom": -0.711, "band_gap_with_spin_orbit_eV": 0.0, "states_at_fermi_level_with_spin_orbit_per_eV_per_atom": 0.56, "dimensions_of_bonding": 3, "is_polar": false, "nearest_neighbours_Å": {"Ni–Sn": 2.48, "La–Ni": 3.08, "La–Sn": 3.32}, "neighbours": {"La1": "8 Sn (2 at 3.32, 4 at 3.46 and 2 at 3.52 Å) and 4 Ni at 3.41 Å", "La2": "4 Ni (1 at 3.08, 1 at 3.32 and 2 at 3.73 Å) and 8 Sn at 3.38 to 3.74 Å", "Ni": "3 Sn (1 at 2.48 and 2 at 2.49 Å) and 6 La at 3.08 to 3.73 Å", "Sn1": "2 Ni at 2.49 Å (133° apart), 1 Sn at 2.93 Å and 6 La at 3.32 to 3.45 Å", "Sn2": "1 Ni at 2.48 Å, 2 Sn at 2.89 Å and 6 La at 3.39 to 3.74 Å"}, "lowest_mixture_of_other_formulas": [{"formula": "La4Ni2Sn5", "space_group": "C2/m", "share_of_atoms": 0.815, "formation_energy_eV_per_atom": -0.776, "structure_is_by_analogy": true}, {"formula": "LaNi2Sn2", "space_group": "P2_1/m", "share_of_atoms": 0.185, "formation_energy_eV_per_atom": -0.578, "structure_is_from": "OQMD"}], "energy_above_that_mixture_meV_per_atom": 32}, "notes_on_the_results": {"notes": ["Another structure of this formula, one from Alexandria in space group C2/m too, is level with the crystal, and its volume is about 4% smaller.", "No lower state came from starting with parallel or opposed spins."]}, "run_times": {"relaxation_and_ground_state": ["The learned potential PET-OMat, first guess at the structure, which DFT may not use (9 atoms): 15 s on 4 vCPUs (AMD EPYC).", "r²SCAN single point, 4 runs (9 atoms): from 10 s (160 k-points, light settings) to 35 s (50 k-points, spin-polarised) on 4 vCPUs (Intel Xeon), summing to 72 s.", "r²SCAN single point, 9 runs: from 7 s (9 atoms, 162 k-points, spin-polarised, light settings) to 50 s (18 atoms, 96 k-points, spin-polarised, light settings) on 16 vCPUs, summing to 3.1 min.", "r²SCAN relaxation (9 atoms, 192 k-points, 6 steps): 13 s on 16 vCPUs (AMD EPYC).", "r²SCAN single point with band energies (9 atoms, 200 k-points, bands at 264 k-points): 22 s on 16 vCPUs (Intel Xeon).", "r²SCAN single point with density of states (9 atoms, 108 k-points, 864-point k-mesh for the density of states): 21 s on 16 vCPUs (Intel Xeon).", "r²SCAN+SOC single point with density of states (9 atoms, 108 k-points, 864-point k-mesh for the density of states): 53 s on 16 vCPUs (Intel Xeon).", "Together these used 84 vCPU-minutes."]}}